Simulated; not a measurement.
{"formula": "UNiAs2", "space_group": "P4/nmm", "property": "Bader charges", "method": {"name": "r²SCAN, with Bader's analysis of the density", "program": "our DFT code", "known_error": "In our tests on over 100 crystals, our DFT code's and VASP's mean charges of an element differed by 0.01 e in the median, and by about 0.3 e at most, in perchlorates, where our DFT code's match a calculation with all the electrons."}, "notes": ["Sites are numbered by element in the order of the structure's list, and are given only where an element's atoms differ by 0.05 e or more.", "A Bader charge is not an oxidation state: in a salt it's usually smaller, and in an alloy it also counts how the atoms share the space.", "Our own script averages the atoms' charges, and gives any maximum of the density on a bond between two like atoms of a non-metal or metalloid to those atoms.", "Electrons between the atoms, as in an electride, count as an atom's unless the density has a maximum there.", "The values leave out spin–orbit coupling.", "The remaining notes are on the crystal's structure and ground state.", "A partly filled 5f shell has several states in r²SCAN, and a calculation can end in one that is up to 0.1 eV per atom above the lowest, with another gap and another ranking of the magnetic orders. In our tests, r²SCAN's volumes for metals with moments on uranium ran from 4% too small to 7% too large.", "DFT can miss strong correlation in the 5f bands of uranium, so the real states at the Fermi level may be quite different.", "r²SCAN can give a metal moments that are too large, or that the real one lacks, and can choose the wrong order."], "caution": "The crystal's structure or ground state is in some doubt; see the notes after the results.", "structure": {"origin_choice": 2, "cell": {"a": 3.963, "c": 9.308}, "sites": [["U", "2c", 0.25, 0.25, 0.2538], ["Ni", "2a", 0.75, 0.25, 0], ["As", "2b", 0.75, 0.25, 0.5], ["As", "2c", 0.25, 0.25, 0.8545]], "relaxed_in": "r²SCAN", "starting_structure": "a calculated one from the Materials Project"}, "values": {"mean_charges_e": {"U": 1.6, "Ni": -0.09, "As": -0.76}, "charges_of_unlike_sites_e": {"As1": -0.63, "As2": -0.89}, "mean_basin_volumes_Å3": {"U": 19.9, "Ni": 11.9, "As": 20.6}}, "ground_state": {"method": "r²SCAN", "program": "our DFT code", "energy_above_hull_meV_per_atom": 20, "magnetic_order": "antiferromagnetic"}, "notes_on_the_results": {"notes": ["The remaining notes are on the crystal's structure and ground state.", "The ground state's moments on uranium are the spins alone, without the orbital moments that spin–orbit coupling brings. The real moments on uranium, and their order, may be quite different, and in many such metals they vanish.", "A distortion to a lower symmetry strains the crystal by up to 0.5%, which is averaged out in the structure that is given."]}, "run_times": {"this_property": ["Our DFT code, r²SCAN single point with Bader charges (16 atoms, 768 k-points, spin-polarised): 7.3 min on 16 vCPUs (AMD EPYC)."]}}